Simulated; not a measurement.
{"formula": "PbTa2V2O11", "space_group": "R-3m", "property": "effective masses", "method": {"name": "r²SCAN without spin–orbit coupling or phonons, as the bare bands' conductivity masses, averaged over each edge's carriers at 300 K", "program": "The DFT code and BoltzTraP2 26.3.1", "known_error": "In our tests against HSE06 with spin–orbit coupling, r²SCAN's mean masses were 8% off for the electrons of 12 semiconductors and 13% off for the holes of nine, which were mostly too light."}, "notes": ["A carrier's mass is the harmonic mean over directions.", "The distance to the next band is the least at one k-point, among the states within 0.1 eV of the edge.", "Spin–orbit coupling on its heavy atoms can change the masses markedly.", "Values are capped at 50 mₑ. A heavier mass is only rough, and the interpolation's noise can make it far too light.", "Coordinates of k are in the reciprocal axes of the conventional cell.", "The remaining notes are on the crystal's structure and ground state.", "In our tests on thirteen oxides of pentavalent V, the gap in r²SCAN was from 13% narrower than the measured one to 30% wider, and more often wider.", "With spin–orbit coupling a gap in r²SCAN is usually too narrow, so it needn't be nearer the real one than the gap without."], "values": {"electron_mass_mₑ": 1.4, "electron_masses_by_direction_mₑ": {"in the ab plane": 1.1, "along c": 3.4}, "electron_density_of_states_mass_mₑ": 2.4, "effective_density_of_conduction_states_at_300_K_per_cm3": 9.2e+19, "conduction_bottom_at": "Γ", "distance_to_the_next_conduction_band_eV": 0.0, "hole_mass_mₑ": 2.4, "hole_masses_by_direction_mₑ": {"in the ab plane": 1.6, "along c": "over 50"}, "hole_density_of_states_mass_mₑ": 3.6, "effective_density_of_valence_states_at_300_K_per_cm3": 1.7e+20, "valence_top_at": "zone-boundary point k = (0, 0, 1.5)", "distance_to_the_next_valence_band_eV": 0.08}, "structure": {"cell": {"a": 5.558, "c": 27.06}, "sites": [["Pb", "3a", 0, 0, 0], ["Ta", "6c", 0, 0, 0.1292], ["V", "6c", 0, 0, 0.3933], ["O", "6c", 0, 0, 0.3331], ["O", "9d", 0.5, 0, 0.5], ["O", "18h", 0.1609, 0.8391, 0.0793]], "relaxed_in": "r²SCAN", "starting_structure": "a calculated one from the Open Quantum Materials Database"}, "ground_state": {"method": "r²SCAN", "program": "dft", "energy_above_hull_meV_per_atom": 12, "magnetic_order": "none"}, "notes_on_the_results": {"notes": ["Two bands meet at the conduction bottom.", "The valence band comes within 0.02 eV of its top at Γ too.", "Holes, whose edge lies at the zone-boundary point k = (0, 0, 1.5): 1.61 mₑ in the ab plane and 56 along c, with a harmonic mean of 2.38. Their band comes within 0.02 eV of that edge at Γ, where the gap counts as direct. Their density-of-states mass, with all bands and valleys, is 3.60 mₑ. At the edge's own wavevector, the next band lies 0.20 eV lower. Among the states within 0.1 eV of the edge, that vertical distance falls to about 0.08 eV."]}, "run_times": {"this_property": ["r²SCAN single point with band energies (16 atoms, 32 k-points, bands at 35 k-points): 12 s on 4 vCPUs (AMD EPYC).", "r²SCAN single point with band energies, 4 runs (16 atoms, 32 k-points): from 13 s (bands at 218 k-points) to 16 s (bands at 320 k-points) on 16 vCPUs (AMD EPYC), summing to 59 s.", "BoltzTraP2, band interpolation and Boltzmann transport (16 atoms, 8 bands, 425 irreducible k-points): 4 s on 4 vCPUs (AMD EPYC).", "Together these used 17 vCPU-minutes."]}}